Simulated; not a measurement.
{"formula": "Cs3Ga2F9", "space_group": "P6_3/mmc", "property": "effective masses", "method": {"name": "r²SCAN without spin–orbit coupling or phonons, as the bare bands' conductivity masses, averaged over each edge's carriers at 300 K", "program": "The DFT code and BoltzTraP2 26.3.1", "known_error": "We have no test on bands as narrow as its holes', whose masses depend strongly on the functional, and whose real carriers often hop as small polarons, while in our tests the electrons' masses of 12 semiconductors were 8% off HSE06's."}, "notes": ["A carrier's mass is the harmonic mean over directions.", "The distance to the next band is the least at one k-point, among the states within 0.1 eV of the edge.", "The remaining notes are on the crystal's structure and ground state.", "The gap of a halide in r²SCAN is typically 25 to 35% too narrow, by our tests."], "values": {"electron_mass_mₑ": 0.54, "electron_masses_by_direction_mₑ": {"in the ab plane": 0.56, "along c": 0.5}, "electron_density_of_states_mass_mₑ": 0.53, "effective_density_of_conduction_states_at_300_K_per_cm3": 9.7e+18, "conduction_bottom_at": "Γ", "distance_to_the_next_conduction_band_eV": 0.56, "hole_mass_mₑ": 15, "hole_masses_by_direction_mₑ": {"in the ab plane": 20, "along c": 9.5}, "hole_density_of_states_mass_mₑ": 22, "effective_density_of_valence_states_at_300_K_per_cm3": 2.6e+21, "valence_top_at": "H", "distance_to_the_next_valence_band_eV": 0.0}, "structure": {"cell": {"a": 6.309, "c": 14.702}, "sites": [["Cs", "2c", "1/3", "2/3", 0.25], ["Cs", "4f", "1/3", "2/3", 0.5665], ["Ga", "4e", 0, 0, 0.1533], ["F", "6h", 0.8695, 0.739, 0.25], ["F", "12k", 0.1481, 0.2962, 0.0955]], "relaxed_in": "r²SCAN", "starting_structure": "a calculated one from the Materials Cloud three-dimensional crystals database, as copied in the data set Massive Atomic Diversity"}, "ground_state": {"method": "r²SCAN", "program": "dft", "energy_above_hull_meV_per_atom": 0, "magnetic_order": "none"}, "notes_on_the_results": {"notes": ["Two bands meet at the valence top."]}, "run_times": {"this_property": ["r²SCAN single point with band energies, 6 runs (28 atoms, 32 k-points): from 9 s (bands at 16 k-points) to 79 s (bands at 320 k-points) on 16 vCPUs (AMD EPYC), summing to 3.1 min.", "BoltzTraP2, band interpolation and Boltzmann transport (28 atoms, 21 bands, 151 irreducible k-points): 10 s on 4 vCPUs (AMD EPYC).", "Together these used 50 vCPU-minutes."]}}